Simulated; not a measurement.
{"formula": "C4H3N3O", "space_group": "Pna2_1", "property": "Bader charges", "method": {"name": "r²SCAN+rVV10, with Bader's analysis of the density", "program": "our DFT code", "known_error": "In our tests on over 100 crystals, our DFT code's and VASP's mean charges of an element differed by 0.01 e in the median, and by about 0.3 e at most, in perchlorates, where our DFT code's match a calculation with all the electrons."}, "notes": ["Sites are numbered by element in the order of the structure's list, and are given only where an element's atoms differ by 0.05 e or more.", "A Bader charge is not an oxidation state: in a salt it's usually smaller, and in an alloy it also counts how the atoms share the space.", "Our own script averages the atoms' charges, and gives any maximum of the density on a bond between two like atoms of a non-metal or metalloid to those atoms.", "The remaining notes are on the crystal's structure and ground state.", "In a crystal of molecules, the gap in r²SCAN+rVV10 was typically 35 to 45% narrower than by G₀W₀ in our tests."], "structure": {"cell": {"a": 12.636, "b": 9.628, "c": 3.55}, "sites": [["C", "4a", 0.1026, 0.2241, 0], ["C", "4a", 0.1451, 0.4295, 0.2608], ["C", "4a", 0.1645, 0.8676, 0.8865], ["C", "4a", 0.2343, 0.3422, 0.2516], ["H", "4a", 0.0107, 0.6157, 0.5383], ["H", "4a", 0.0564, 0.1436, 0.8659], ["H", "4a", 0.2427, 0.6386, 0.5209], ["O", "4a", 0.1328, 0.5513, 0.3853], ["N", "4a", 0.0651, 0.3494, 0.0982], ["N", "4a", 0.0805, 0.8911, 0.0033], ["N", "4a", 0.2034, 0.2165, 0.0918]], "relaxed_in": "r²SCAN+rVV10", "starting_structure": "a measured one from the Crystallography Open Database"}, "values": {"mean_charges_e": {"C": 0.97, "H": 0.45, "O": -1.28, "N": -1.32}, "charges_of_unlike_sites_e": {"C1": 1.12, "C2": 1.34, "C3": 0.92, "C4": 0.51, "H1": 0.55, "H2": 0.25, "H3": 0.56, "N1": -1.34, "N2": -1.27, "N3": -1.35}, "mean_basin_volumes_Å3": {"C": 8.1, "H": 2.9, "O": 17.7, "N": 16.3}}, "ground_state": {"method": "r²SCAN+rVV10", "program": "our DFT code", "energy_above_hull_meV_per_atom": 226, "magnetic_order": "none"}, "run_times": {"this_property": ["Our DFT code, r²SCAN+rVV10 single point with Bader charges (44 atoms, 96 k-points): 20 s on 16 vCPUs (AMD EPYC)."]}}